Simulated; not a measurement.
{"formula": "CoSb3", "space_group": "Im-3", "property": "the elastic constants, and the bulk, shear and Young's moduli", "method": {"name": "small strains, starting from the crystal as relaxed in LAK", "program": "VASP 6.6.1", "run_in": "LAK", "as_run": ["VASP strained the relaxed crystal, in LAK."], "in_general": "The cell is strained slightly along each independent direction, its atoms are relaxed, and the elastic constants are read from the stresses, in the ground state's own method and magnetic order. The moduli are Hill's means for a dense polycrystal at 0 K. They say how a perfect crystal gives at first, and nothing of when it yields or breaks. Our DFT code, VASP or ABINIT gives the forces and stresses, and our own scripts fit the constants to them. Outside our DFT code they also relax the atoms, and they correct VASP's stress for its cutoff."}, "notes": ["VASP strained the relaxed crystal, in LAK."], "values": {"bulk_modulus_in_GPa": 73, "shear_modulus_in_GPa": 59, "Young's_modulus_in_GPa": 139}, "structure": {"cell": {"a": 9.25}, "sites": [["Co", "8c", 0.25, 0.25, 0.25], ["Sb", "24g", 0, 0.1576, 0.3348]], "relaxed_in": "LAK", "starting_structure": "a measured one from the Crystallography Open Database"}, "notes_on_the_results": {"notes": ["Elastic constants in GPa (atoms relaxed under strains of about 1%): C₁₁ = 167, C₁₂ = 25.8, C₄₄ = 51.9.", "A polycrystal, by Hill's mean: bulk modulus 72.8 GPa, shear modulus 58.7 GPa, Young's modulus 139 GPa, Poisson's ratio 0.18."]}, "run_times": {"this_calculation": ["The learned potential PET-OMat, finite-difference Hessian to precondition DFT's relaxation, 2 runs (16 atoms): 9 to 10 s each on 4 vCPUs (AMD EPYC).", "VASP, LAK relaxation in a fixed cell for the elastic constants, 2 runs (16 atoms, 7×7×7 k-mesh): 43 min (3 steps) and 85 min (7 steps) on 32 vCPUs (Intel Xeon).", "Together these used 69 vCPU-hours."]}}